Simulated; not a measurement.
{"formula": "C26H22N2O10S2", "space_group": "P-1", "property": "orbital make-up of the electronic states", "method": {"name": "r²SCAN+rVV10, with Löwdin's projections of the states", "program": "our DFT code", "known_error": "In our tests on 61 crystals, our DFT code and VASP agreed within 0.05 eV on a centre and 1 point on a share nine times in ten, but another choice of orbitals often changes a share by 10 to 60% of itself, and typically moves a centre by 0.1 eV, or by 0.3 for an early metal's d and 0.7 for a metal's p."}, "notes": ["Our DFT code projects the states on free atoms' orbitals, made orthogonal by Löwdin's method, and our own script averages over energy, so counts and shares are approximate.", "A shell's centre is the mean energy of the middle 80% of its filled states, over all its element's atoms, and its marks are the means around their 10% and 90% points. Its count includes its share of the bonds, so a formally empty shell has one too.", "Energies are from the valence-band top, and states are counted down to −12 eV. A shell may have gaps between its marks, so its centre is a mean and needn't be a level. Weight in a distant band can pull a mark far out, and the centre too.", "The shares of the highest filled and the lowest empty state are means over any states that are degenerate with them. Those within 0.3 eV can differ, since a flatter band nearby can outweigh that state.", "The rest of the states lies in shells that aren't named, such as most elements' outer s, or in no orbital, as between the atoms.", "The remaining notes are on the crystal's structure and ground state.", "In a crystal of molecules, the gap in r²SCAN+rVV10 was typically 35 to 45% narrower than by G₀W₀ in our tests."], "caution": "Some of these results are doubtful; see the notes after them.", "values": {"filled_shells": {"C 2p": {"electrons_per_atom": 2.8, "centre_eV": -4.53, "lower_mark_eV": -9.3, "upper_mark_eV": -0.7}, "H 1s": {"electrons_per_atom": 0.6, "centre_eV": -5.8, "lower_mark_eV": -9.9, "upper_mark_eV": -2.9}, "O 2p": {"electrons_per_atom": 4.8, "centre_eV": -2.97, "lower_mark_eV": -7.0, "upper_mark_eV": -0.5}, "N 2p": {"electrons_per_atom": 3.4, "centre_eV": -6.41, "lower_mark_eV": -10.7, "upper_mark_eV": -2.2}, "S 3p": {"electrons_per_atom": 1.5, "centre_eV": -6.39, "lower_mark_eV": -10.3, "upper_mark_eV": -3.9}}, "shares_within_0.3_eV_of_the_valence_band_top_percent": {"C 2p": 75, "O 2p": 19, "N 2p": 5, "the rest": 1}, "shares_within_0.3_eV_of_the_conduction_band_bottom_percent": {"C 2p": 79, "N 2p": 18, "O 2p": 1, "the rest": 2}, "shares_of_the_highest_filled_state_percent": {"C 2p": 85, "O 2p": 8, "N 2p": 6, "the rest": 1}, "shares_of_the_lowest_empty_state_percent": {"C 2p": 78, "N 2p": 18, "O 2p": 1, "the rest": 3}}, "structure": {"cell": {"a": 7.289, "b": 7.767, "c": 11.084, "alpha": 86.52, "beta": 88.38, "gamma": 70.46}, "sites": [["C", "2i", 0.0023, 0.0823, 0.4788], ["C", "2i", 0.0514, 0.2943, 0.3182], ["C", "2i", 0.0848, 0.1136, 0.3626], ["C", "2i", 0.1199, 0.3282, 0.2054], ["C", "2i", 0.1939, 0.971, 0.2911], ["C", "2i", 0.2579, 0.0124, 0.1792], ["C", "2i", 0.2541, 0.8268, 0.8872], ["C", "2i", 0.281, 0.9501, 0.7976], ["C", "2i", 0.3364, 0.6399, 0.8727], ["C", "2i", 0.3848, 0.8883, 0.6928], ["C", "2i", 0.4115, 0.3686, 0.4295], ["C", "2i", 0.4447, 0.5763, 0.7696], ["C", "2i", 0.468, 0.7004, 0.6791], ["H", "2i", 0.0308, 0.5914, 0.6296], ["H", "2i", 0.0612, 0.7971, 0.4697], ["H", "2i", 0.0979, 0.4648, 0.1662], ["H", "2i", 0.1657, 0.8748, 0.9664], ["H", "2i", 0.2274, 0.8288, 0.3216], ["H", "2i", 0.2657, 0.2116, 0.0516], ["H", "2i", 0.3136, 0.5433, 0.9411], ["H", "2i", 0.344, 0.9101, 0.1198], ["H", "2i", 0.339, 0.2833, 0.5846], ["H", "2i", 0.4032, 0.9834, 0.6222], ["H", "2i", 0.4911, 0.5692, 0.242], ["O", "2i", 0, 0.2273, 0.8795], ["O", "2i", 0.1871, 0.284, 0.7045], ["O", "2i", 0.3043, 0.526, 0.437], ["O", "2i", 0.3328, 0.2175, 0.9047], ["O", "2i", 0.4295, 0.2382, 0.5162], ["N", "2i", 0.2191, 0.1876, 0.1388], ["S", "2i", 0.1909, 0.1883, 0.8226]], "relaxed_in": "r²SCAN+rVV10", "starting_structure": "a measured one from the Crystallography Open Database"}, "ground_state": {"method": "r²SCAN+rVV10", "program": "our DFT code", "energy_above_hull_meV_per_atom": 207, "magnetic_order": "none"}, "notes_on_the_results": {"notes": ["What a shell has below the lowest energy that is counted, as in the 2s bands of N, O and F, is left out, so its count can be short. That limit may run through a band here, so the marks and centres of N 2p and S 3p may depend on it."]}, "run_times": {"this_property": ["Our DFT code, r²SCAN+rVV10 single point with density of states (62 atoms, 48 k-points, 320-point k-mesh for the density of states): 89 s on 16 vCPUs (AMD EPYC)."]}}